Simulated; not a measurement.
{"formula": "NaCa6TiSi4O16(O2)", "space_group": "P-1", "property": "orbital make-up of the electronic states", "method": {"name": "r²SCAN, with Löwdin's projections of the states", "program": "our DFT code", "known_error": "In our tests on 61 crystals, our DFT code and VASP agreed within 0.05 eV on a centre and 1 point on a share nine times in ten, but another choice of orbitals often changes a share by 10 to 60% of itself, and typically moves a centre by 0.1 eV, or by 0.3 for an early metal's d and 0.7 for a metal's p."}, "notes": ["Our DFT code projects the states on free atoms' orbitals, made orthogonal by Löwdin's method, and our own script averages over energy, so counts and shares are approximate.", "A shell's centre is the mean energy of the middle 80% of its filled states, over all its element's atoms, and its marks are the means around their 10% and 90% points. Its count includes its share of the bonds, so a formally empty shell has one too.", "What a shell has below the lowest energy that is counted, as in the 2s bands of N, O and F, is left out, so its count can be short.", "Energies are from the valence-band top, and states are counted down to −12 eV. A shell may have gaps between its marks, so its centre is a mean and needn't be a level. Weight in a distant band can pull a mark far out, and the centre too.", "The shares of the highest filled and the lowest empty state are means over any states that are degenerate with them. Those within 0.3 eV can differ, since a flatter band nearby can outweigh that state.", "The rest of the states lies in shells that aren't named, such as most elements' outer s, or in no orbital, as between the atoms. Most metals' empty p shells aren't projected on, so their neighbours' counts and shares take in part of that weight.", "The empty d shell of Ca is projected on for the shares, and not for the counts.", "The d shell of Ca is wide enough to take in part of the neighbours' states, so its weight in the filled states can be too high.", "The remaining notes are on the crystal's structure and ground state.", "Where the moments lie on non-metals, the gap in r²SCAN can be far narrower than a hybrid functional's.", "r²SCAN can choose the wrong magnetic order, or give one to a crystal that really has none."], "caution": "The crystal's structure or ground state is in some doubt; see the notes after the results.", "structure": {"cell": {"a": 5.632, "b": 7.508, "c": 9.705, "alpha": 78.24, "beta": 79.47, "gamma": 89.27}, "sites": [["Na", "1a", 0, 0, 0], ["Ca", "2i", 0.1926, 0.9069, 0.3718], ["Ca", "2i", 0.2098, 0.4089, 0.3569], ["Ca", "2i", 0.488, 0.6956, 0.0305], ["Ti", "1c", 0, 0.5, 0], ["Si", "2i", 0.2431, 0.2721, 0.7298], ["Si", "2i", 0.262, 0.8484, 0.7184], ["O", "2i", 0.0791, 0.8254, 0.6118], ["O", "2i", 0.0901, 0.3616, 0.6102], ["O", "2i", 0.1416, 0.3155, 0.888], ["O", "2i", 0.1742, 0.0489, 0.7606], ["O", "2i", 0.2124, 0.7045, 0.872], ["O", "2i", 0.246, 0.4515, 0.11], ["O", "2i", 0.3987, 0.9962, 0.0493], ["O", "2i", 0.4561, 0.1458, 0.3502], ["O", "2i", 0.4673, 0.6919, 0.2998]], "relaxed_in": "r²SCAN", "starting_structure": "a calculated one from the Alexandria database"}, "values": {"filled_shells": {"Ti 3d": {"electrons_per_atom": 1.9, "centre_eV": -2.76, "lower_mark_eV": -4.9, "upper_mark_eV": -1.1}, "Si 3p": {"electrons_per_atom": 0.9, "centre_eV": -3.74, "lower_mark_eV": -6.0, "upper_mark_eV": -1.7}, "O 2p": {"electrons_per_atom": 5.1, "centre_eV": -2.25, "lower_mark_eV": -5.5, "upper_mark_eV": -0.5}}, "shares_within_0.3_eV_of_the_valence_band_top_percent": {"O 2p": 95, "Ca 3d": 2, "the rest": 2}, "shares_within_0.3_eV_of_the_conduction_band_bottom_percent": {"O 2p": 97, "Ca 3d": 1, "the rest": 2}, "shares_of_the_highest_filled_state_percent": {"O 2p": 96, "Ca 3d": 1, "Ti 3d": 1, "Si 3p": 1, "the rest": 1}, "shares_of_the_lowest_empty_state_percent": {"O 2p": 96, "Ca 3d": 1, "the rest": 3}, "other_spins_edge_below_the_valence_band_top_eV": 0.01, "other_spins_edge_above_the_conduction_band_bottom_eV": 3.07, "top_and_bottom_have_opposite_spins": false}, "ground_state": {"method": "r²SCAN", "program": "our DFT code", "energy_above_hull_meV_per_atom": 42, "magnetic_order": "ferromagnetic", "kind_of_order_is_decided_in_this_method": false}, "notes_on_the_results": {"notes": ["The remaining notes are on the crystal's structure and ground state.", "The magnetic order is undecided, since the lowest states are too close to rank with confidence."]}, "run_times": {"this_property": ["Our DFT code, r²SCAN single point with density of states, 2 runs (30 atoms, 72 k-points, 480-point k-mesh for the density of states, spin-polarised): 4.8 to 5.8 min each on 16 vCPUs (Intel Xeon).", "Of these, the runs added for the analysis of the shells (methods run: r²SCAN) used 77 vCPU-minutes.", "Of these, the runs added for the analysis of the band edges (methods run: r²SCAN) used 93 vCPU-minutes.", "A calculation may also rest on runs that weren't added for it."]}}